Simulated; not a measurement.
{"formula": "Sc8C4N", "space_group": "R-3m", "property": "surface energy and work function", "of": {"face": "(1 0 -1 1)", "terminations": ["half a plane of Sc, with C2N at 1.28 Å, 4 Sc at 2.59 Å and 2 C at 3.98 Å beneath it as cut", "half a plane of Sc, with 2 C at 1.35 Å, 4 Sc at 2.75 Å and C2N at 4.06 Å beneath it as cut"]}, "method": {"name": "r²SCAN on a slab", "program": "dft", "known_error": "In our r²SCAN tests on four faces of Fe and Ni, work functions were 0.25 to 1.0 eV too low, and Fe's mean surface energy matched measurement; other magnets' are untested."}, "notes": ["The slab was started in the crystal's magnetic order, and no other was tried at the face.", "The surface stress is rough: in our test on one face of a metal, it went from 0.8 to 1.9 N/m with the mesh and the thickness.", "The cut leaves half of one plane on each side, and a face that ends in a whole plane can have very different values.", "The cut breaks 52.6 Sc–Sc (3.06 to 3.57 Å), 10.5 Sc–C (2.25 to 2.35 Å) and 5.3 Sc–N (2.34 Å) bonds per nm², for the two new faces together.", "The slab's two sides differ, so its energy and stress are their means, and any pair of numbers is in the order of the terminations.", "The slab is bare and stoichiometric. A learned potential (PET-OMat) chose its cut and starting positions, from which r²SCAN relaxed it, with its middle held. A reconstruction may have been missed, and no other thickness was tried.", "The remaining notes are on the crystal's structure and ground state.", "r²SCAN can give a metal moments that are too large, or that the real one lacks, and can choose the wrong order."], "values": {"mean_surface_energy_J_per_m2": 1.98, "work_function_eV": [3.15, 3.0], "mean_tensile_surface_stress_averaged_over_directions_N_per_m": 0.5, "outer_atoms_move_out_from_slab_middle_A": [{"Sc": {"least": -0.24, "greatest": -0.04}}, {"Sc": -0.18}]}, "structure": {"cell": {"a": 6.624, "c": 16.251}, "sites": [["Sc", "6c", 0, 0, 0.2607], ["Sc", "18h", 0.1608, 0.8392, 0.589], ["C", "3a", 0, 0, 0], ["C", "9e", 0.5, 0, 0], ["N", "3b", 0, 0, 0.5]], "relaxed_in": "r²SCAN", "starting_structure": "a calculated one from the Alexandria database", "slab": {"atoms": 26, "thickness_A": 10.8, "surface_cell": {"a": 6.63, "b": 6.63, "gamma": 120.1}}}, "ground_state": {"method": "r²SCAN", "program": "dft", "energy_above_hull_meV_per_atom": 36, "magnetic_order": "ferromagnetic", "kind_of_order_is_decided_in_this_method": false}, "run_times": {"this_property": ["The learned potential PET-OMat, first guess at the structure, which DFT may not use (13 atoms): 8 s on 4 vCPUs (AMD EPYC).", "The learned potential PET-OMat, screening and relaxations of candidate slabs, 3 runs (at most 96 atoms): from 71 s (1 face) to 3.2 min (13 faces) on 16 vCPUs (AMD EPYC), summing to 6.6 min.", "r²SCAN relaxation in a fixed cell, 4 runs (spin-polarised, cell with vacuum, 6 steps): from 54 s (26 atoms, 36 k-points) to 4.6 min (52 atoms, 24 k-points) on 16 vCPUs (AMD EPYC), summing to 10 min.", "r²SCAN single point, 8 runs (spin-polarised): from 55 s (13 atoms, 972 k-points) to 3.6 min (26 atoms, 540 k-points) on 16 vCPUs (AMD EPYC), summing to 17 min.", "Together these used 9.0 vCPU-hours.", "These runs were for 4 cuts of its faces together."]}}